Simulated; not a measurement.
{"material": "amorphous In₆₅Sn₂₅Si₁₀ oxide", "family": "amorphous oxide semiconductors", "design": {"base": "In", "second": "Si", "second_percent": 10, "third": "Sn", "third_percent": 25, "fourth": null, "fourth_percent": 0}, "nominal_atomic_percent": {"In": 24.3, "O": 62.62, "Si": 3.74, "Sn": 9.35}, "method": "The learned potential PET-MAD-S 1.6 cooled 6 melts of about 99 atoms (starting temperature 3500 to 4000 K) at 77 to 88 K/ps, with its pressure corrected to DFT's, to 45% of their starting temperature, and then to 300 K in a few ps. r²SCAN+rVV10 then relaxed each glass's atoms and volume at 0 K. Springs kept the hot anions from pairing. So fast a quench leaves more disorder than a real glass has, and the composition may really crystallise or unmix. VASP then calculated the cells in r²SCAN+rVV10 at one k-point, without spin. A cell counts as relaxed if no force is over 0.15 eV/Å. A learned potential proposes how the ions follow a strain or a field, and directions in which it slides are pinned. That can leave one cell's modulus a fifth too high. The moduli are Voigt's averages, an upper bound. Neighbours are counted within 1.32 times the cation's usual distance to its three nearest anions, and their means are over the cations. The mean bond length averages each kind of bond's median. The formation energy is from the elements' crystals and molecules, whose runs had their own cutoff and k-meshes, with no correction. The electrons' responses are plain r²SCAN's. ε∞ is from our DFT code, by perturbation theory on a 3×3×3 mesh, with the cells as VASP had relaxed them. The ions' part of κ is VASP's, with Born charges from a finite field at one k-point. The spectrum is VASP's, of independent electrons on a 3×3×3 mesh, with the empty bands raised by HSE06's shift. Tauc's line is fitted where α is 30,000 to 200,000 per cm, and no gap is given where it ends well below the cells' lowest transitions. The index is at 633 nm, from our DFT code's ε∞, with that spectrum's dispersion.", "check_against_measurements": {"summary": "Against measurements on dense films and bulk glasses of oxides and oxynitrides, this method's mean error, and its root-mean-square error in a change, were: density 1% low and 5% (45 cases); Young's modulus 18% low and 21% (29 cases); index 1% high and 3% (34 cases); dielectric constant κ 3% low and 37% (76 cases); Tauc gap 13% low and 23% (31 cases, and 1 with no value). Over amorphous materials of all sorts, they were 1% high and 2% for 50 bond lengths, and 1% high and 13% for 53 coordination numbers. No formation energy or thermal conductivity was compared. Those cases had ε∞ from VASP's finite field at one k-point, so the index and κ with our DFT code's ε∞ haven't been compared with measurements.", "properties": {"density": {"bar": "met", "least_change_taken_as_resolved": "12%"}, "Young's modulus": {"bar": "missed, with an error in a change of 21% (23% among films), against a bar of 11% and 64% for predicting no change", "least_change_taken_as_resolved": "26%"}, "refractive index": {"bar": "missed, with an error in a change of 4.1% among films, against a bar of 3.5% and 19% for predicting no change", "least_change_taken_as_resolved": "7%"}, "dielectric constant κ": {"bar": "missed, with an error in a change of 37% (45% among films), against a bar of 15% and 90% for predicting no change", "least_change_taken_as_resolved": "57%"}, "mean bond length": {"bar": "missed, with an error in a change of 2.7% among films, against a bar of 2% and 22% for predicting no change", "least_change_taken_as_resolved": "4%"}, "mean coordination number": {"bar": "missed, with an error in a change of 13% (15% among films), against a bar of 10% and 69% for predicting no change", "least_change_taken_as_resolved": "17%"}}}, "density_g_per_cm3": {"mean": 6.366, "standard_error": 0.048, "cells": 6}, "youngs_modulus_gpa": {"mean": 108.213, "standard_error": 3.182, "cells": 6}, "refractive_index": {"mean": 2.089, "standard_error": 0.011, "cells": 4}, "static_dielectric_constant": {"mean": 14.474, "standard_error": 0.366, "cells": 4}, "tauc_gap_ev": {"mean": 2.282, "standard_error": 0.075, "cells": 4}, "mean_coordination": {"mean": 5.55, "standard_error": 0.052, "cells": 6}, "mean_bond_length_angstrom": {"mean": 2.097, "standard_error": 0.004, "cells": 6}, "formation_energy_ev_per_atom": {"mean": -1.903, "standard_error": 0.009, "cells": 6}, "reuss_lower_bound_on_youngs_modulus_gpa": 100.476, "neighbours": {"In": {"O": {"number": 5.715, "median_distance_angstrom": 2.161}}, "O": {"In": {"number": 2.212, "median_distance_angstrom": 2.161}, "Si": {"number": 0.237, "median_distance_angstrom": 1.634}, "Sn": {"number": 0.863, "median_distance_angstrom": 2.061}}, "Si": {"O": {"number": 4.0, "median_distance_angstrom": 1.634}}, "Sn": {"O": {"number": 5.732, "median_distance_angstrom": 2.061}}}, "spectrum": {"note": "Near and below the gap it includes the defect states that so fast a quench leaves.", "photon_energy_ev": [1.3, 1.8, 2.3, 2.8, 3.3, 3.8, 4.3, 4.8, 5.3], "epsilon_2": [0.0, 0.0, 0.017, 0.131, 0.445, 0.82, 1.083, 1.355, 1.512]}, "notes_on_the_results": {"remarks": ["HSE06's highest filled and lowest empty levels at Γ, which may be a defect's, lie 1.97, 2.11, 2.41, 2.33 eV apart in the cells. It puts the six levels on each side of the gap 1.09 eV further apart, on average, than r²SCAN does.", "Tauc's line is fitted to the cells' mean r²SCAN spectrum of independent electrons, raised by that much, where α is 30,000 to 200,000 cm⁻¹. α first reaches 10,000 cm⁻¹ at 2.85 eV and 100,000 cm⁻¹ at 4.25 eV.", "The cells' own indices are 2.102, 2.111, 2.059, 2.083, and those cells' mean density is 6.331 g/cm³."]}, "run_times": ["r²SCAN response to a field in our DFT code, 4 runs (99 atoms): 26 to 31 s each on one H100."]}